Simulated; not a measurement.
{"formula": "RuRhZnSi", "space_group": "F-43m", "property": "Mössbauer parameters", "of": {"nucleus": "99Ru"}, "method": {"name": "r²SCAN", "program": "dft", "known_error": "In our tests its isomer shifts missed 11 measured ones by 0.06 mm/s on average, of a range of 1.9."}, "notes": ["The parameters are for atoms at rest. Velocities are for the γ ray of 89.4 keV.", "The isomer shift is against Ru metal, from the density at the nucleus by a straight line that is fitted to the measured shifts of 11 sites. Four of those are complex ions, which we calculated in salts of our own choice."], "structure": {"cell": {"a": 5.879}, "sites": [["Ru", "4a", 0, 0, 0], ["Rh", "4b", 0.5, 0.5, 0.5], ["Zn", "4c", 0.25, 0.25, 0.25], ["Si", "4d", 0.75, 0.75, 0.75]], "relaxed_in": "r²SCAN", "starting_structure": "a calculated one from the Alexandria database"}, "values": {"sites": {"Ru": {"isomer_shift_mm_per_s": -0.56, "quadrupole_coupling_mm_per_s": 0}}}, "ground_state": {"method": "r²SCAN", "program": "dft", "energy_above_hull_meV_per_atom": 19, "magnetic_order": "none"}, "notes_on_the_results": {"notes": ["By Löwdin's projections, Ru's d orbitals hold 7.75 electrons. These counts move charge from anions to cations, so they compare only between sites with like neighbours, and to about 0.03 electron."]}, "run_times": {"this_property": ["r²SCAN single point with electric field gradients, 2 runs (4 atoms): 14 s (20×20×20 k-mesh) and 33 s (27×27×27 k-mesh) on 4 vCPUs (AMD EPYC).", "r²SCAN single point (4 atoms, 16×16×16 k-mesh): 10 s on 4 vCPUs (AMD EPYC).", "Together these used 3.8 vCPU-minutes."]}}